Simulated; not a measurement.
{"formula": "Sr2LaTa3O11", "space_group": "Immm", "property": "refractive index and optical absorption", "method": {"name": "r²SCAN by independent particles, moved to HSE06's gap, without excitons, local fields, phonons or spin–orbit coupling", "program": "dft", "known_error": "In our tests on 54 crystals with direct gaps over 1.2 eV, it missed the refractive index measured below the gap by 3% on average, while Abbe numbers were about a quarter too high, and absorption near the edge was often only half the measured."}, "notes": ["r²SCAN misplaces the f levels of La, so the transitions from or to them are unreliable.", "The onsets share the error of HSE06's gap. In our tests on 35 oxides of early transition metals to which it gave over 4 eV, HSE06's gap was always wider than the measured one, mostly an edge of absorption, by 1.0 eV on average.", "Coordinates of k are in the reciprocal axes of the conventional cell.", "The remaining notes are on the crystal's structure and ground state.", "In a wide-gap oxide of Ti, V, Nb, Ta, Mo or W, the gap in r²SCAN is typically 0 to 15% below the measured edge of absorption, by our tests."], "caution": "Some of these results are doubtful; see the notes after them.", "structure": {"cell": {"a": 3.956, "b": 5.705, "c": 21.595}, "sites": [["Sr", "4i", 0, 0, 0.2962], ["La", "2b", 0, 0.5, 0.5], ["Ta", "2d", 0.5, 0, 0.5], ["Ta", "4i", 0, 0, 0.1356], ["O", "2c", 0.5, 0.5, 0], ["O", "4j", 0.5, 0, 0.1207], ["O", "8l", 0, 0.2366, 0.0596], ["O", "8l", 0, 0.2377, 0.1948]], "relaxed_in": "r²SCAN", "starting_structure": "a calculated one from the Materials Project"}, "values": {"refractive_index_at_long_wavelengths": 2.0, "electronic_permittivity": 4.01, "refractive_index_at_589_nm": 2.05, "refractive_index_at_589_nm_by_polarisation": {"along a": 2.04, "along b": 2.07, "along c": 2.03}, "birefringence_at_long_wavelengths": 0.039, "birefringence_at_589_nm": 0.043, "abbe_number": 33, "onset_of_direct_absorption_at_1_per_μm_eV": 5.14, "onset_above_band_gap_eV": 0.56, "onset_of_direct_absorption_at_10_per_μm_eV": 5.49, "direct_absorption_at_589_nm_per_μm": 0, "efficiency_of_an_ideal_solar_cell_0.5_μm_thick_by_direct_absorption_percent": 0.0}, "ground_state": {"method": "r²SCAN", "program": "dft", "energy_above_hull_meV_per_atom": 23, "magnetic_order": "none"}, "notes_on_the_results": {"notes": ["Every transition is moved up by 0.99 eV, which makes the least direct gap 4.68 eV, as in HSE06. The band gap in HSE06 is 4.58 eV, and without phonons nothing is absorbed between the two.", "The transition across r²SCAN's least direct gap, at a point near k = (0, 0, 0.5), is forbidden or nearly so: its Kane energy 2|p|²/m is under 0.01 eV. The first transition at that point whose mean Kane energy is 1 eV or more lies 0.62 eV higher.", "Direct absorption that is under 1 per μm, but can still matter in a thick piece, begins at the least direct gap of 4.68 eV.", "Some polarisation reaches 1 per μm at 5.09 eV, and at 5.30 eV all of them do, a spread of 0.21 eV. By axis, it is first reached at 5.09 eV along a, 5.23 eV along b and 5.30 eV along c.", "Up to 12 eV, the mean ε₂, smoothed, has peaks of 3.7 at 6.0 eV, 5.8 at 7.5 eV and 4.4 at 10.6 eV.", "Spin–orbit coupling, which is left out, narrows the least direct gap by 0.11 eV, and may move the onsets by as much."]}, "run_times": {"this_property": ["HSE06 single point with band energies (17 atoms, 25 k-points, bands at 7 k-points): 49 s on 16 vCPUs (AMD EPYC).", "r²SCAN single point with independent-particle optics, 2 runs (17 atoms, 80 k-points): 19 s (1 k-point for the optics, 67 empty bands) and 6.8 min (90 empty bands) on 4 vCPUs (AMD EPYC).", "Together these used 42 vCPU-minutes."]}}